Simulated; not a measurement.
{"formula": "Mg3ZnO4", "space_group": "Cmmm", "property": "electronic permittivity and Born charges", "method": {"name": "HSE06 perturbation theory, with the ions held, on the structure from r²SCAN", "program": "dft", "known_error": "In our tests of HSE06 on 19 crystals without moments, the electronic permittivity was typically 2% from the measured one, and at worst 35% too low."}, "notes": ["The indices and the reflectance, at normal incidence, hold well below the gap and above the vibrations, and the polarisability is by Clausius and Mossotti's relation. A single permittivity is a mean over directions, and the single index and the reflectance follow from the mean electronic permittivity. The principal indices are listed lowest first, and the birefringence is their spread.", "Tensors have x along a and y in the plane of a and b, and a Born tensor is that of the atom at its site's listed position, with a row for each direction of the field. An element's sites are numbered in the structure's order.", "The structure's stability wasn't tested in HSE06.", "The remaining notes are on the crystal's structure and ground state.", "The gap in r²SCAN is typically 20 to 30% too narrow, by our tests."], "values": {"electronic_permittivity": 3.28, "refractive_index": 1.81, "principal_refractive_indices": [1.807, 1.81, 1.812], "birefringence": 0.005, "reflectance_below_the_gap": 0.083, "electronic_polarisability_Å3_per_formula_unit": 7.74, "electronic_permittivity_tensor": [[3.27, 0, 0], [0, 3.28, 0], [0, 0, 3.29]], "born_charges_e": [{"site": "Mg1", "mean": 2.1, "tensor": [[2.21, 0, 0], [0, 2.1, 0], [0, 0, 2.01]]}, {"site": "Mg2", "mean": 2.01, "tensor": [[2.0, -0.14, 0], [-0.15, 2.01, 0], [0, 0, 2.01]]}, {"site": "Zn", "mean": 2.23, "tensor": [[2.12, 0, 0], [0, 2.22, 0], [0, 0, 2.34]]}, {"site": "O1", "mean": -2.12, "tensor": [[-2.19, 0, 0], [0, -1.96, 0], [0, 0, -2.21]]}, {"site": "O2", "mean": -2.05, "tensor": [[-1.97, 0, 0], [0, -2.21, 0], [0, 0, -1.97]]}]}, "structure": {"cell": {"a": 5.965, "b": 8.44, "c": 2.987}, "sites": [["Mg", "2a", 0, 0, 0], ["Mg", "4f", 0.25, 0.25, 0.5], ["Zn", "2b", 0.5, 0, 0], ["O", "4h", 0.2452, 0, 0.5], ["O", "4i", 0, 0.2473, 0]], "relaxed_in": "r²SCAN", "starting_structure": "a calculated one from the Alexandria database"}, "ground_state": {"method": "r²SCAN", "program": "dft", "energy_above_hull_meV_per_atom": 24, "magnetic_order": "none"}, "run_times": {"this_property": ["HSE06 single point (8 atoms, 32 k-points): 5 s on 16 vCPUs (AMD EPYC).", "HSE06 DFPT permittivity and Born charges with their ground state (8 atoms, 32 k-points, 128-point k-mesh for the field's response in a reduced basis, 36-point k-mesh for the exact exchange in that response): 7.1 min on 16 vCPUs (AMD EPYC).", "Together these used 1.9 vCPU-hours."]}}